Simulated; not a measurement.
{"formula": "CsIO3", "space_group": "R3m", "property": "lattice thermal conductivity", "of": {"temperature_K": 600}, "method": {"name": "the phonons' Boltzmann equation with three-phonon, four-phonon and isotope scattering, and wave-like tunnelling between branches, on forces from r²SCAN", "program": "The DFT code, phono3py 4.13 and FourPhonon 1.3, with our own scripts for the force constants", "known_error": "In our tests near 300 K, some in PBEsol, crystals that were too anharmonic for this method or had imaginary modes came out at 0.3 to 4 times the measured value."}, "notes": ["The crystal is taken as perfectly ordered, and any mixing of its elements on one kind of site, as in a solid solution, would usually lower the conductivity, and greatly if their masses differ widely.", "Wavevectors q are in the reciprocal axes of the conventional cell.", "The values leave out spin–orbit coupling.", "The remaining notes are on the crystal's structure and ground state.", "The gap in r²SCAN is typically 20 to 30% too narrow, by our tests.", "With spin–orbit coupling a gap in r²SCAN is usually too narrow, so it needn't be nearer the real one than the gap without."], "caution": "Some of these results are doubtful; see the notes after them.", "structure": {"cell": {"a": 6.632, "c": 8.122}, "sites": [["Cs", "3a", 0, 0, 0], ["I", "3a", 0, 0, 0.4823], ["O", "9b", 0.1399, 0.8601, 0.3787]], "relaxed_in": "r²SCAN", "starting_structure": "a calculated one from the Open Quantum Materials Database"}, "values": {"conductivity_W_per_m_K": null}, "ground_state": {"method": "r²SCAN", "program": "dft", "energy_above_hull_meV_per_atom": 0, "magnetic_order": "none"}, "notes_on_the_results": {"notes": ["The conductivity isn't settled, since at 600 K the calculated widths of its phonons are on average 17.3% of their frequencies, counting none as over 100%, and we trust this perturbation theory only up to 8%. Without four-phonon scattering, whose calculated rates are unsure once they are so high, the mean width would be 5.6%. The fitted force constants give no imaginary phonon.", "The solution itself came to 0.65 W/(m K), as a mean over directions. That and the figures below may be far off, and count as no values. In our tests, crystals that were too anharmonic mostly came out at 0.4 to 0.9 times their measured conductivities, but CuI at 4 times. The force constants were fitted to the forces in 166 randomly displaced supercells, with Born charges found by perturbation theory with r²SCAN.", "By direction, the solution came to 0.70 W/(m K) in the plane of a and b, and 0.55 along c.", "The heat capacity is 1.89 MJ/(m³ K). In displacements as large as classical thermal motion's, the cubic forces are 26% of the harmonic ones. The strongest bonds set that figure, which says little of a loosely held atom. Over all the modes, most of which carry little heat, the phonons' widths are on average 17.3% of their frequencies, and would be 5.6% without four-phonon scattering. Four-phonon collisions make 27% of the scattering of those that carry the heat.", "Half of the heat is carried by phonons below 39 cm⁻¹, and nine tenths below 92, in a spectrum that reaches 804 and whose widest gap runs from 374 to 737. Half is carried by free paths of over 4.0 nm, in modes that hold 1.7% of the heat capacity. Half is carried by phonons that are faster than 1.7 km/s, and half by those that live longer than 2.1 ps. These medians follow whichever modes still carry the heat, so more scattering can raise them.", "By frequency, in steps of 50 cm⁻¹ from zero, the shares of the heat are 69, 22, 2, 0, 0, 0 and 2%, with 5% above 350. By branch, counted from the lowest at each wavevector, the first 6 carry 29, 26, 29, 3, 3 and 1%, and the other 9 together 9%.", "These are the 8 modes with the largest shares of the heat on this mesh of 3,267 wavevectors, each with its number of equivalent wavevectors, its frequency, speed and lifetime, and their joint share: branch 3 at q = (1/11, 0, 0), ×6, 16 cm⁻¹, 3.1 km/s, 9.1 ps, 2.8%; branch 3 at q = (1/11, 0, 1/9), ×6, 22 cm⁻¹, 3.0 km/s, 11 ps, 2.6%; branch 2 at q = (1/11, 0, 0), ×6, 10 cm⁻¹, 1.9 km/s, 22 ps, 2.4%; branch 3 at q = (0, 0, 1/9), ×2, 14 cm⁻¹, 3.0 km/s, 22 ps, 2.0%; branch 3 at q = (0, 1/11, 1/9), ×6, 23 cm⁻¹, 3.2 km/s, 6.7 ps, 1.8%; branch 1 at q = (1/11, 0, 0), ×6, 9 cm⁻¹, 1.9 km/s, 16 ps, 1.7%; branch 3 at q = (1/11, 1/11, 1/9), ×12, 32 cm⁻¹, 3.0 km/s, 3.0 ps, 1.1%; branch 2 at q = (0, 1/11, 1/9), ×6, 12 cm⁻¹, 1.7 km/s, 14 ps, 1.1%. The modes nearest Γ also stand for the longer waves that the mesh misses, so their shares, and those of the lowest frequencies, depend on the mesh. The four-phonon rates are sampled at random, so the lifetime and share of a mode that is scattered mostly that way can be far off.", "It would be 67% higher without four-phonon scattering, the same with one isotope of each element, and the same by relaxation times. The rise without four-phonon scattering is more than those collisions' share suggests, partly since it rests on modes with little other scattering, which are sampled coarsely. Tunnelling between modes gives 34% of it, or 0.22 W/(m K), which is left out of the shares of the heat above. Our own correction for the longest sound waves, which phono3py's mesh samples poorly, gives 5% of the conductivity. In grains of 100 nm, whose walls scatter every phonon, it is 0.61 W/(m K), or 94% as much. Of the heat in those grains, tunnelling aside, half is carried below 41 cm⁻¹ and nine tenths below 106, and the lowest three branches carry 82%. With the bulk crystal's tunnelling, the conductivity within such a grain is 0.67 W/(m K) along a, 0.67 along b and 0.50 along c. Tunnelling isn't calculated again for the mean values without four-phonon scattering, with one isotope of each element and in grains, but is held at 0.22 W/(m K).", "By the fitted force constants, the lowest optical mode at Γ is 79 cm⁻¹, moving the atoms mostly along c, with 57% of its kinetic energy on Cs, 31% on I and 12% on O; and the lowest mode of the waves that double the cell, at q = (0, 1/2, 1), is 46 cm⁻¹, moving the atoms mostly perpendicular to c, with 60% of its kinetic energy on Cs, 24% on I and 16% on O.", "At 600 K its phonons are strongly damped. Heat then also shifts their frequencies, which is left out, and can change the value by a third or more.", "A separate calculation of its harmonic spectrum, by frozen waves, found no imaginary mode at its own wavevectors."]}, "run_times": {"this_property": ["Drawing of randomly displaced supercells: 1 s on 4 vCPUs (AMD EPYC).", "r²SCAN single point, 168 runs: from 8 s (20 atoms, 6 k-points) to 33 s (30 atoms, 12 k-points) on 4 vCPUs (AMD EPYC), summing to 43 min.", "r²SCAN single point, 2 runs (30 atoms, 18 k-points): 13 s each on 16 vCPUs (AMD EPYC).", "r²SCAN DFPT permittivity and Born charges with their ground state (5 atoms, 108 k-points, further k-points of its own for the field's response): 15 s on 4 vCPUs (AMD EPYC).", "phono3py and FourPhonon, phonon Boltzmann transport with three-phonon scattering and randomly sampled four-phonon processes, after a fit of force constants to given forces (5 atoms, 3,267 three-phonon q-points): 4.4 min on 16 vCPUs (Intel Xeon).", "Together these used 4.2 vCPU-hours."]}}